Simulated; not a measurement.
{"formula": "Hf2Mn", "space_group": "Fd-3m", "property": "Raman spectrum", "method": {"name": "harmonic modes at Γ, from force constants by displacements in r²SCAN", "program": "The DFT code, with our own scripts for the modes and their symmetries", "known_error": "In our tests on 8 metals, half of 23 measured Raman lines were met within 2.1%, but three were 13 to 15% off."}, "notes": ["The lines' areas aren't calculated.", "The magnetic order has less symmetry than the atoms, and the modes are averaged over its domains, so any splitting that it causes is left out.", "Scattering by magnons is left out.", "The k-points can move a metal's low modes far: in our tests a denser mesh raised one by half in one metal, and made a large imaginary one real in another.", "The values leave out spin–orbit coupling.", "The remaining notes are on the crystal's structure and ground state.", "r²SCAN can give a metal moments that are too large, or that the real one lacks, and can choose the wrong order.", "r²SCAN's large moments on Mn made several metals' volumes over 5% too large in our tests."], "caution": "Some of these results are doubtful; see the notes after them.", "values": {"lines_allowed_by_symmetry": 9, "strongest_line_cm-1": null, "strongest_line_percent_of_area": null, "strongest_line_efficiency_1e-9_per_cm_per_sr": null, "total_efficiency_1e-9_per_cm_per_sr": null, "lines": [{"frequency_cm-1": 91, "symmetry": "Eg", "kinetic_energy_and_motion": "Hf 99%"}, {"frequency_cm-1": 97, "symmetry": "T2g", "kinetic_energy_and_motion": "Hf 97%"}, {"frequency_cm-1": 117, "symmetry": "T2g", "kinetic_energy_and_motion": "Hf 97%"}, {"frequency_cm-1": 122, "symmetry": "A1g", "kinetic_energy_and_motion": "Hf 100%"}, {"frequency_cm-1": 133, "symmetry": "T2g", "kinetic_energy_and_motion": "Hf 99%"}, {"frequency_cm-1": 161, "symmetry": "T2g", "kinetic_energy_and_motion": "Mn 94%"}, {"frequency_cm-1": 188, "symmetry": "A1g", "kinetic_energy_and_motion": "Mn 100%"}, {"frequency_cm-1": 191, "symmetry": "Eg", "kinetic_energy_and_motion": "Mn 99%"}, {"frequency_cm-1": 208, "symmetry": "T2g", "kinetic_energy_and_motion": "Mn 99%"}], "optical_modes_by_where_symmetry_allows_them": {"Raman": "2A1g + 2Eg + 5T2g", "infrared": "6T1u", "neither Raman nor infrared": "3A2u + 3Eu + 3T1g + 4T2u"}}, "structure": {"origin_choice": 2, "cell": {"a": 12.25}, "sites": [["Hf", "16c", 0, 0, 0], ["Hf", "48f", 0.4363, 0.125, 0.125], ["Mn", "32e", 0.2113, 0.2113, 0.2113]], "relaxed_in": "r²SCAN", "starting_structure": "a calculated one from the Materials Project"}, "ground_state": {"method": "r²SCAN", "program": "dft", "energy_above_hull_meV_per_atom": 37, "magnetic_order": "antiferromagnetic"}, "notes_on_the_results": {"notes": ["In r²SCAN the crystal has no gap, so any laser would be in resonance.", "A separate calculation of its harmonic spectrum, by frozen waves, found no imaginary mode at its own wavevectors.", "The remaining notes are on the crystal's structure and ground state.", "Learned potentials relaxed some other structures of this formula and put them higher, and DFT didn't calculate them, so one may still be lower.", "In its magnetic order, a distortion strains the crystal by up to 0.4% and shifts atoms by up to 0.03 Å, which is averaged out in the structure that is given."]}, "run_times": {"this_property": ["r²SCAN finite-difference Γ-point phonons with their ground state (24 atoms, 192 k-points, spin-polarised): 3.6 h on 16 vCPUs (Intel Xeon)."]}}